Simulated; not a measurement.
{"formula": "Sr3GaN3", "space_group": "P6_3/m", "property": "point defect", "of": {"defect": "Mg on Ga's site"}, "method": {"name": "r²SCAN supercell at one k-point, searched from several starting structures in PBEsol, corrected for its size, and set against HSE06's band edges", "program": "VASP 6.6.1, with our DFT code for the band edges and the permittivity, and pydefect 0.10.1 for the correction", "known_error": "Twenty-four acceptors' levels were 0.26 eV from measured ones on average, and mostly too deep; formation energies were 0.5 eV off for Schottky and Frenkel pairs, nearly all in halides, and a like calculation of neutral oxygen vacancies was 0.8 eV off."}, "notes": ["Charges from +3 to −1 were calculated, in a supercell of 84 atoms whose images lie 10.8 Å apart. There, at one mean-value k-point, away from Γ, VASP relaxed 20 defect structures with PBEsol, and then, with r²SCAN, the best at each charge that the defect held. A relaxation stops, often at its first step in the second functional, once it is predicted to gain under 4 meV more in the first or 8 meV in the second, and that gain is counted. One that runs out of steps may have up to 50 meV left. The size correction (after Kumagai and Oba) uses a static permittivity of 13.7 to 14.3 by axis.", "N₂ is taken as no richer than at 1000 K and 1 bar, and all else is at 0 K."], "caution": "Some of these results are doubtful; see the notes after them.", "structure": {"cell": {"a": 7.57, "c": 5.408}, "sites": [["Sr", "6h", 0.358, 0.0719, 0.25], ["Ga", "2c", "1/3", "2/3", 0.25], ["N", "6h", 0.0956, 0.693, 0.25]], "relaxed_in": "r²SCAN", "starting_structure": "a measured one from the Crystallography Open Database"}, "values": {"host_band_gap_eV": 1.42, "stable_charges": [3, 0, -1], "transition_levels": [{"charges": "+3/0", "above_valence_band_eV": 0.32, "below_conduction_band_eV": 1.1}, {"charges": "0/-1", "above_valence_band_eV": 0.66, "below_conduction_band_eV": 0.76}], "formation_energy_with_fermi_level_at_valence_band_top_eV": {"+3": 0.74, "+2": 1.26, "+1": 2.22, "0": 1.71, "-1": 2.37}, "formation_energy_with_fermi_level_in_mid_gap_eV": 1.66, "growth_for_these_energies": {"favours_the_defect": "most", "chemical_potentials_from_elements_at_0_K_eV": {"Mg": -0.9, "Ga": -1.01}, "in_equilibrium_with": ["N₂ gas at 1000 K and 1 bar", "solid Sr₂N from the Materials Project", "solid SrMg₂N₂ from the Materials Project"]}, "unpaired_electrons": {"+3": 2, "0": 1, "-1": 0}}, "ground_state": {"method": "r²SCAN", "program": "our DFT code", "energy_above_hull_meV_per_atom": 0, "magnetic_order": "none"}, "notes_on_the_results": {"notes": ["Aligned by the mean electrostatic potential, HSE06's valence-band top lies 0.47 eV below r²SCAN's, and its conduction-band bottom 0.06 eV above r²SCAN's, whose gap is 0.89 eV with the supercell's settings. Unless it is said below, a deep level stays put while those edges move, so its depth changes by that edge's shift.", "The level (+3/0) takes more than one electron at once (negative U), and there the charge +2 lies 0.20 eV higher and +1 lies 0.83 eV higher.", "At a charge of −1, it has 3 N at 2.03 Å, where Ga had 3 N at 1.91 Å. At a charge of 0, with one unpaired electron and 60% of the atoms' spin on three N, it has 3 N at 2.02 Å, where Ga had 3 N at 1.91 Å. At a charge of +3, with two unpaired electrons and 83% of the atoms' spin on two N, it has 4 N at 1.89 to 2.16 Å, where Ga had 3 N at 1.91 Å, and lies 1.6 Å off the site, and one N atom has moved 1.9 Å off its site, and two N have formed a bond of 1.28 Å.", "The following capture's numbers are only for information, and aren't settled, since its level may in truth be shallow. At a charge of 0 the defect can capture an electron from the conduction-band bottom, which frees 0.76 eV. The atoms then move, by 1.1 amu^½ Å in mass-weighted distance, and give 0.25 eV to phonons, so the emission peaks at 0.52 eV. Of that relaxation, 0.16 eV is the correction for the cell's size, mostly for the ions' polarisation beyond it. The motion and its forces are only those within the cell. By the forces that set off that motion, the phonons' mean energy is 43 meV, and so the Huang–Rhys factor is 5.7. That makes the band 0.24 eV wide at half its height in the cold, and 0.29 eV at 300 K. The two states' parabolas cross 0.27 eV up, which is the classical barrier to capture without light. Any error in HSE06's gap passes into these energies.", "The level (+3/0) lies inside r²SCAN's own valence band, and would leave the gap if it moved with that edge to HSE06's. The depth of the level (0/−1) is nearly all the valence-band top's move to HSE06's and the size correction, so it may in truth be shallow. Each charge's spin was chosen at a k-point that splits degenerate levels, and in PBEsol unless another came close there, so a higher one may be the true one. Only the nearest neighbours are listed, so longer bonds may be left out.", "The remaining notes are on the crystal's structure and ground state.", "At its size, the gap in r²SCAN is typically 20 to 40% too narrow, by our tests, and can be under half the real one."]}, "run_times": {"this_property": ["Our DFT code, r²SCAN single point (14 atoms, 45 k-points): 5 s on 4 vCPUs (Intel Xeon 6975P-C).", "Our DFT code, HSE06 single point with band energies (14 atoms, 80 k-points, bands at 1 k-point): 49 s on 16 vCPUs (AMD EPYC).", "Our DFT code, r²SCAN single point with band energies (14 atoms, 96 k-points, bands at 4 k-points): 10 s on 4 vCPUs (AMD EPYC).", "Our DFT code, r²SCAN DFPT Γ-point phonons, permittivity and Born charges with their ground state (14 atoms, 96 k-points, further k-points of its own for the field's response): 2.0 min on 4 vCPUs (AMD EPYC 9R45).", "pydefect, finite-size charge corrections, 28 runs: 2 to 5 s each on 4 vCPUs, summing to 71 s.", "Its runs, timed or not, include those on the perfect crystal, and any on an element, but not those behind its hull of competing phases."]}}